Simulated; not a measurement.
{"formula": "ZnAl4O7", "space_group": "C2/c", "property": "band gap under pressure", "method": {"name": "r²SCAN, from cells of slightly less and more volume with the shape and atoms relaxed, at 0 K", "program": "dft", "known_error": "In our tests of r²SCAN on nine mostly stiff crystals without moments, the gap's dE/d ln V was on average 1.0 eV from the measured one and its dE/dP 7 meV per GPa, though a soft crystal's error per GPa can be many times that."}, "notes": ["The remaining notes are on the crystal's structure and ground state.", "The gap in r²SCAN is typically 20 to 30% too narrow, by our tests."], "caution": "Some of these results are doubtful; see the notes after them.", "values": {"gap_slope_with_pressure_meV_per_GPa": null, "gap_slope_with_log_volume_eV": null, "least_direct_gap_slope_with_log_volume_eV": null, "hydrostatic_bulk_modulus_GPa": 142}, "structure": {"cell": {"a": 12.597, "b": 8.923, "c": 5.134, "beta": 109.3}, "sites": [["Zn", "4e", 0, 0.18, 0.25], ["Al", "8f", 0.1127, 0.4368, 0.6646], ["Al", "8f", 0.1564, 0.087, 0.8236], ["O", "4e", 0, 0.4706, 0.25], ["O", "8f", 0.108, 0.2434, 0.61], ["O", "8f", 0.1091, 0.0705, 0.1068], ["O", "8f", 0.1957, 0.4419, 0.0324]], "relaxed_in": "r²SCAN", "starting_structure": "a guess, made by putting other elements into another crystal's structure, and relaxing or resizing it with learned potentials"}, "ground_state": {"method": "r²SCAN", "program": "dft", "energy_above_hull_meV_per_atom": 88, "band_gap_eV": 4.7, "magnetic_order": "none"}, "notes_on_the_results": {"notes": ["With 2% less and more volume (steps of 0.02 in ln V), and the shape and atoms relaxed, the pressure changes by +2.90 and −2.76 GPa, which is a bulk modulus of 142 GPa. Each 1% of volume changes a by 0.50%, b by 0.48% and c by 0.13%, and the angles too.", "The r²SCAN gap changes by +54 meV when squeezed and by −98 meV when stretched. Those make no single slope. The squeezed side alone gives a dE/d ln V of −2.69 eV and the stretched side −4.91, and neither counts as a result.", "The least direct gap changes by +69 meV when squeezed and by −125 meV when stretched. Those make no single slope. The squeezed side alone gives a dE/d ln V of −3.43 eV and the stretched side −6.23, and neither counts as a result."]}, "run_times": {"this_property": ["r²SCAN relaxation in a fixed cell, 9 runs (24 atoms, 147 k-points): from 13 s (1 step) to 31 s (5 steps) on 16 vCPUs (AMD EPYC), summing to 2.9 min.", "r²SCAN single point with band energies, 3 runs (24 atoms, 36 k-points): from 7 s to 10 s (both of those: bands at 59 k-points) on 16 vCPUs (AMD EPYC), summing to 25 s.", "Together these used 53 vCPU-minutes."]}}